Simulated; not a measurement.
{"formula": "Pd12Sn3Bi", "space_group": "P4/mmm", "property": "relaxed structure and formation energy", "method": {"name": "r²SCAN", "program": "our DFT code", "known_error": "On alloys and other crystals with few anions or none in our tests, it missed measured formation enthalpies by 0.05 eV per atom and volumes by 1.5% on average. Its competing phases and elements may have used any of our builds. Put on one zero, their energies agreed within 0.13 meV per atom in nine of ten, but about one magnetic run in fifty ended in another state."}, "notes": ["A learned potential took the relaxation's first steps, and DFT finished it. No distortion of lower symmetry was looked for, except any that an order of spins or orbitals brings, so the crystal may be unstable against one.", "The values with spin–orbit coupling rest on a further run, with no atom moved. All the others leave it out. In our tests on six compounds, our DFT code and VASP differed by 0.01 eV per atom on average in the coupling's effect on the formation energy.", "The hull is built from a list of measured and predicted phases of these elements, in the same method. Most of those were relaxed by a learned potential and then loosely by DFT, which in a few left the potential's cell as it was.", "In our tests the cohesive energies of 22 transition metals missed by 0.4 eV per atom on average, and a compound carries its elements' errors in proportion.", "Without spin–orbit coupling, which lowers free atoms of Tl, Pb, Bi and Po, the cohesive energy is too high.", "The states at the Fermi level are averaged over about 0.1 eV.", "A label such as Pd1 counts that element's sites, in the structure's order.", "The formation energy is relative to fcc Pd (ferromagnetic in r²SCAN, unlike the real metal; the moments lower that metal by about 10 meV per Pd atom), grey Sn and rhombohedral Bi.", "Our list of phases has no other structure of this formula, so none was compared.", "r²SCAN puts grey tin, the reference for Sn, about 0.1 eV per atom too far below white tin, the metal (against the real difference in Mehl et al., arXiv:2010.07168). So a metal's formation energy can be about 0.1 eV too high for each Sn atom, as our fit to measured intermetallics also finds, with a wide scatter. That changes its energy above the hull only where elemental Sn is a competing phase."], "structure": {"cell": {"a": 4.03, "c": 16.074}, "sites": [["Pd", "1a", 0, 0, 0], ["Pd", "1b", 0, 0, 0.5], ["Pd", "2g", 0, 0, 0.2476], ["Pd", "4i", 0, 0.5, 0.1236], ["Pd", "4i", 0, 0.5, 0.3693], ["Sn", "1c", 0.5, 0.5, 0], ["Sn", "2h", 0.5, 0.5, 0.2453], ["Bi", "1d", 0.5, 0.5, 0.5]], "relaxed_in": "r²SCAN", "before_relaxation": {"source": "a calculated one from the Alexandria database", "space_group": "P4/mmm", "cell": {"a": 4.066, "c": 16.239}, "sites": [["Pd", "1a", 0, 0, 0], ["Pd", "1b", 0, 0, 0.5], ["Pd", "2g", 0, 0, 0.2475], ["Pd", "4i", 0, 0.5, 0.1236], ["Pd", "4i", 0, 0.5, 0.3693], ["Sn", "1c", 0.5, 0.5, 0], ["Sn", "2h", 0.5, 0.5, 0.2454], ["Bi", "1d", 0.5, 0.5, 0.5]]}}, "values": {"formation_energy_eV_per_atom": -0.434, "energy_above_hull_meV_per_atom": 1, "cohesive_energy_eV_per_atom": 4.26, "band_gap_eV": 0.0, "states_at_fermi_level_per_eV_per_atom": 0.22, "unenhanced_sommerfeld_coefficient_mJ_per_K2_per_mol_of_atoms": 0.52, "density_g_per_cm3": 11.72, "volume_Å3_per_atom": 16.32, "magnetic_order": "none", "formation_energy_with_spin_orbit_eV_per_atom": -0.416, "band_gap_with_spin_orbit_eV": 0.0, "states_at_fermi_level_with_spin_orbit_per_eV_per_atom": 0.25, "dimensions_of_bonding": 3, "is_polar": false, "nearest_neighbours_Å": {"Pd–Pd": 2.81, "Pd–Sn": 2.81, "Pd–Bi": 2.85}, "neighbours": {"Pd1 and Pd3": "8 Pd at 2.81 to 2.83 Å and 4 Sn at 2.85 Å [cuboctahedron]", "Pd2": "4 Bi at 2.85 Å and 8 Pd at 2.91 Å [cuboctahedron]", "Pd4": "4 Sn (2 at 2.81 and 2 at 2.83 Å) and 8 Pd (4 at 2.83 and 4 at 2.85 Å) [cuboctahedron]", "Pd5": "8 Pd (2 at 2.81, 4 at 2.85 and 2 at 2.91 Å), 2 Sn at 2.83 Å and 2 Bi at 2.91 Å [cuboctahedron]", "Sn1 and Sn2": "12 Pd at 2.81 to 2.85 Å [cuboctahedron]", "Bi": "12 Pd (4 at 2.85 and 8 at 2.91 Å) [cuboctahedron]"}, "shortest_distances_of_other_pairs_Å": {"Sn–Sn": 3.94}, "lowest_mixture_of_other_formulas": [{"formula": "Pd15Sn4Bi", "space_group": "P4/mmm", "share_of_atoms": 0.938, "formation_energy_eV_per_atom": -0.448, "structure_is_from": "Alexandria"}, {"formula": "Pd3Bi", "space_group": "Pmma", "share_of_atoms": 0.062, "formation_energy_eV_per_atom": -0.239, "structure_is_from": "the Materials Project"}], "energy_above_that_mixture_meV_per_atom": 1}, "notes_on_the_results": {"notes": ["The relaxed crystal is itself among the listed phases, one from Alexandria.", "No lower state came from starting with parallel spins."]}, "run_times": {"relaxation_and_ground_state": ["The learned potential PET-MAD, first guess at the structure, which DFT may not use (16 atoms): 14 s on 4 vCPUs (Intel Xeon).", "Our DFT code, r²SCAN single point, 5 runs (16 atoms): from 10 s (32 k-points, spin-polarised) to 50 s (864 k-points) on 4 vCPUs, summing to 1.9 min.", "Our DFT code, r²SCAN relaxation (16 atoms, 243 k-points, 4 steps): 39 s on 4 vCPUs (Intel Xeon 6975P-C).", "Our DFT code, r²SCAN single point with band energies (16 atoms, 196 k-points, bands at 103 k-points): 57 s on 4 vCPUs (Intel Xeon 6975P-C).", "Our DFT code, r²SCAN single point with density of states (16 atoms, 98 k-points, 784-point k-mesh for the density of states): 21 s on 4 vCPUs (AMD EPYC 9R45).", "Our DFT code, r²SCAN+SOC single point with density of states (16 atoms, 98 k-points, 784-point k-mesh for the density of states): 72 s on 4 vCPUs (AMD EPYC 9R45).", "Together these used 21 vCPU-minutes."]}}